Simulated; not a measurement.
{"formula": "Ti5Ru4Pd", "space_group": "P4/mmm", "property": "Bader charges", "method": {"name": "r²SCAN, with Bader's analysis of the density", "program": "our DFT code", "known_error": "In our tests on over 100 crystals, our DFT code's and VASP's mean charges of an element differed by 0.01 e in the median, and by about 0.3 e at most, in perchlorates, where our DFT code's match a calculation with all the electrons."}, "notes": ["A Bader charge is not an oxidation state: in a salt it's usually smaller, and in an alloy it also counts how the atoms share the space.", "Our own script averages the atoms' charges, and gives any maximum of the density on a bond between two like atoms of a non-metal or metalloid to those atoms.", "Electrons between the atoms, as in an electride, count as an atom's unless the density has a maximum there."], "values": {"mean_charges_e": {"Ti": 1.44, "Ru": -1.46, "Pd": -1.33}, "mean_basin_volumes_Å3": {"Ti": 9.3, "Ru": 19.9, "Pd": 20.1}}, "structure": {"cell": {"a": 3.082, "c": 15.413}, "sites": [["Ti", "1a", 0, 0, 0], ["Ti", "2g", 0, 0, 0.1976], ["Ti", "2g", 0, 0, 0.3938], ["Ru", "2h", 0.5, 0.5, 0.0992], ["Ru", "2h", 0.5, 0.5, 0.2983], ["Pd", "1d", 0.5, 0.5, 0.5]], "relaxed_in": "r²SCAN", "starting_structure": "a calculated one from the Alexandria database"}, "ground_state": {"method": "r²SCAN", "program": "our DFT code", "energy_above_hull_meV_per_atom": 30, "magnetic_order": "none"}, "run_times": {"this_property": ["Our DFT code, r²SCAN single point with Bader charges (10 atoms, 576 k-points): 28 s on 4 vCPUs (AMD EPYC)."]}}